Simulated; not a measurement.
{"material": "amorphous SrTiO₃", "defect": "interstitial Na", "method": "These results are calculated by density functional theory, in the hybrid HSE06 unless a key names another functional. The film is modelled by 6 periodic cells, with no surface, which were chosen from 8 for a low energy and a wide gap. First the learned potential PET-MAD-S 1.6 quenched them from the melt at about 60 K/ps, with springs to keep hot anions from pairing. r²SCAN then aged each by keeping whichever of over 100 local disturbances lowered it, and r²SCAN+rVV10 relaxed it to zero stress. Plain r²SCAN then relaxed its atoms once more. Each site is a random hollow of a cell. The film only relaxes about the defect, and isn't melted or annealed with it, so an impurity that was there during growth may be bonded otherwise. The search can move the defect by a bond or more, and to another place at each charge. Our plane-wave PAW DFT code relaxed each charge at fixed volume and spin, first in r²SCAN (500 eV) from distorted starts and from the neighbouring charges' structures, and then in HSE06 (450 eV) from the best of those, at Γ. Spin–orbit coupling and zero-point motion are left out. Charged cells have Kumagai and Oba's correction, and vertical levels that of Gake et al., both in our own code, with the film's dielectric constants from perturbation theory in r²SCAN, at Γ in one to three of its cells.", "known_error": "In our tests, mostly on vacancies, H and main-group guests in oxides and nitrides, a site's thermodynamic level in HSE06 moved by 0.05 eV in VASP at the same structures (root mean square), by 0.2 in a cell four times as large, and by 0.2 with 60% more starts, which moved a mean of six sites by 0.1. Most hardly moved, and a few by 1 eV or more. Those starts moved HSE06's vertical levels by 0.4 eV, and formation energies in both HSE06 and r²SCAN by 0.2, apart from two sites in Si₃N₄. Where we compared them, HSE06's gaps of such cells lay from about 1.5 eV under measured ones (SiO₂ and AlN) to about 1 over (Nb₂O₅), so whether a level near an edge is in a real film's gap isn't settled.", "check_against_measurements": "In HSE06, eleven vertical levels in amorphous oxides were 0.9 eV from measured absorption, photoemission and detrapping energies (root mean square), which misses our bar of 0.6, though an absorption also has the attraction that these leave out. The error in a change was 1.2 eV, against 2.1 for predicting none. HSE06's thermodynamic levels in two silicate glasses failed against redox potentials in melts: under 80% of pairs were in order, and changes were worse than predicting none. A melt compensates each charge and these cells don't, and the errors follow the defect's charge, by about 1 eV for each unit.", "definitions": "A level is the Fermi level at which two relaxed charges are equal in energy, whatever barrier lies between them. A vertical level keeps the atoms of its first charge, and has no attraction between electron and hole. Each method's edges are its own highest filled and lowest empty levels of the same cell with nothing added. They can be tail states, and they and the film's own traps can lie on the miscoordinated atoms that a fast quench leaves. U is the level at which a charge gains an electron less that at which it loses one. It is given only at sites where every carrier is on or beside the defect, and the spin on the Na changes in both steps with no bond between anions made or broken, so its mean needn't be the difference of the mean levels. A carrier counts as spread if under about half of it lies in a sphere of 15 atoms' volume. So small a cell can't hold a shallow, hydrogen-like state. A state with no unpaired electron is spin-restricted. Each method has its own state of each charge, which is the lowest that it found, except that one with a spread carrier has to be 0.7 eV lower to count, and one with a carrier trapped elsewhere 0.5 eV. Charges that weren't tried can be lower, as the film itself can trap further carriers. A bond is any contact within 0.45 Å of the covalent radii's sum that no third atom bridges at over 80°. Formation energies have the Fermi level at the method's own valence edge, and exchange atoms with bcc Na. They leave out what the glass itself gained, where undoing the defect shows a gain. If the Na held all the change, its formal valence would be the charge. An atom's spin or share is that in its Voronoi cell.", "charges_tried": ["+1", "0"], "site": "1 of 6", "place_angstrom": [6.51, 5.5, 10.21], "the_host_cells_atoms_by_number_of_bonds_in_r2scan": {"O": {"2": 1, "3": 10, "4": 48, "5": 4}, "Sr": {"5": 1, "6": 8, "7": 9, "8": 2, "9": 1}, "Ti": {"4": 3, "5": 17, "6": 1}}, "structure_before_relaxing_made_from_the_r2scan_host": {"lattice_angstrom": [[11.994, 0.197, -0.07], [0.201, 11.336, -0.005], [-0.07, -0.004, 11.372]], "positions_angstrom": {"O1": [6.09, 8.3, 1.31], "O2": [8.15, 10.13, 2.03], "O3": [11.66, 6.28, 7.57], "O4": [7.98, 3.08, 9.49], "O5": [3.28, 1.08, 1.84], "O6": [11.63, 4.36, 5.38], "O7": [2.01, 10.99, 9.02], "O8": [2.81, 3.85, 11.35], "O9": [4.29, 8.59, 3.77], "O10": [4.57, 6.21, 6.35], "O11": [7.09, 2.88, 3.78], "O12": [4.93, 10.62, 11.41], "O13": [2.31, 11.49, 6.18], "O14": [8.12, 6.04, 11.34], "O15": [1.12, 10.56, 0.79], "O16": [10.09, 4.33, 10.76], "O17": [11.24, 0.11, 7.97], "O18": [6.34, 3.1, 7.26], "O19": [0.9, 2.16, 8.48], "O20": [9.25, 8.57, 6.23], "O21": [9.56, 2.93, 4.23], "O22": [7.79, 4.93, 5.82], "O23": [4.37, 6.12, -0.12], "O24": [10.22, 0.07, 12.96], "O25": [8.97, 10.88, 7.54], "O26": [0.01, 1.77, 0.14], "O27": [7.5, 10.69, 4.61], "O28": [1.39, 10.62, 3.68], "O29": [10.06, -0.73, 5.0], "O30": [4.81, 1.34, 4.69], "O31": [5.45, 10.7, 2.8], "O32": [4.74, 3.23, 2.61], "O33": [8.25, 8.43, 8.92], "O34": [5.12, 7.76, 8.53], "O35": [9.58, 11.14, 10.25], "O36": [4.48, 2.45, 9.77], "O37": [12.39, 13.31, 2.86], "O38": [6.13, 3.93, 0.17], "O39": [0.68, 5.22, 2.01], "O40": [6.35, 1.45, 1.65], "O41": [8.4, 3.33, 1.28], "O42": [7.12, 8.16, 4.42], "O43": [5.22, 9.85, 6.03], "O44": [9.83, 8.31, 3.54], "O45": [2.27, 2.15, 4.55], "O46": [6.62, 10.97, 8.75], "O47": [-0.22, 1.33, 5.84], "O48": [4.57, 4.8, 8.81], "O49": [4.4, 1.14, 7.47], "O50": [8.0, 5.59, 8.46], "O51": [9.63, 3.23, 7.26], "O52": [2.21, 7.55, 1.83], "O53": [7.51, 9.99, 11.02], "O54": [2.61, 8.08, 7.53], "O55": [3.04, 5.38, 3.61], "O56": [10.24, 8.73, 0.45], "O57": [9.45, 5.47, 3.42], "O58": [0.33, 7.6, 9.86], "O59": [11.9, 8.99, 7.14], "O60": [0.78, 7.37, 4.32], "O61": [3.47, 3.27, 6.62], "O62": [6.75, 5.18, 2.92], "O63": [2.16, 5.92, 8.65], "Sr64": [9.96, 6.74, 9.65], "Sr65": [6.41, 1.33, 10.59], "Sr66": [4.73, 6.64, 2.34], "Sr67": [5.03, 4.28, 4.93], "Sr68": [2.3, 3.32, 2.38], "Sr69": [2.48, 8.97, 5.35], "Sr70": [6.99, 7.32, 6.85], "Sr71": [1.75, 6.1, 11.19], "Sr72": [6.67, 0.59, 6.54], "Sr73": [11.78, 9.18, 2.56], "Sr74": [-0.04, 9.91, 10.06], "Sr75": [8.47, 0.95, 3.17], "Sr76": [4.3, 10.08, 8.4], "Sr77": [3.23, 9.9, 1.84], "Sr78": [10.38, 2.11, 9.43], "Sr79": [2.38, 1.46, 10.65], "Sr80": [1.27, 4.2, 7.23], "Sr81": [10.74, 3.95, 1.96], "Sr82": [6.41, 7.42, 10.43], "Sr83": [8.27, 7.2, 2.15], "Sr84": [10.73, 6.7, 5.3], "Ti85": [4.41, 4.39, 10.7], "Ti86": [0.86, 7.32, 8.16], "Ti87": [8.32, 4.26, 11.03], "Ti88": [5.77, 9.5, 4.38], "Ti89": [11.96, 0.8, 1.38], "Ti90": [1.63, 6.36, 3.08], "Ti91": [0.91, 0.54, 7.72], "Ti92": [4.81, 1.26, 2.72], "Ti93": [3.47, 1.47, 5.9], "Ti94": [6.34, 10.05, 1.13], "Ti95": [9.3, 10.22, 0.55], "Ti96": [7.97, 4.0, 7.76], "Ti97": [8.2, 10.2, 9.12], "Ti98": [0.95, 0.9, 4.45], "Ti99": [10.62, 2.98, 5.68], "Ti100": [3.86, 6.63, 7.9], "Ti101": [8.18, 4.41, 4.14], "Ti102": [8.75, 9.27, 4.61], "Ti103": [10.47, 10.13, 6.71], "Ti104": [6.5, 3.46, 2.02], "Ti105": [4.69, 3.03, 8.06], "Na106": [6.51, 5.5, 10.21]}}, "gap_in_hse06_ev": 4.8, "gap_in_r2scan_ev": 3.48, "levels": [{"charges": "+1/0", "above_valence_edge_in_hse06_ev": 3.86, "below_conduction_edge_in_hse06_ev": 0.94, "above_valence_edge_in_r2scan_ev": 3.26, "notes_on_hse06": ["Here the spin changes on the atoms beside the Na, and hardly on the Na itself."]}], "vertical_levels": [{"from_charge": "0", "to_charge": "+1", "above_valence_edge_in_hse06_ev": 2.64, "below_conduction_edge_in_hse06_ev": 2.16}], "states_in_hse06": [{"charge": "+1", "unpaired_electrons": 0, "lowest_of_the_charges_tried_at_fermi_levels": "below 3.86 eV", "formation_energy_in_r2scan_ev": -2.38, "correction_included_in_hse06_ev": 0.19, "bonds_of_the_added_Na": "O at 2.18, O at 2.21, O at 2.29, O at 2.53, O at 2.71, O at 2.77 Å", "unpaired_electrons_tried_in_either_method": [0], "starts": {"HSE06": 1, "r²SCAN": 6}, "largest_force_ev_per_angstrom": 0.01, "relaxed_positions_of_atoms_that_moved_over_0.15_angstrom": {"O1": [6.25, 8.4, 1.56], "O4": [8.04, 3.26, 9.5], "O12": [4.98, 10.33, 11.48], "O14": [7.85, 6.06, 11.1], "O16": [10.12, 4.54, 10.87], "O22": [7.71, 4.75, 5.74], "O34": [5.15, 7.62, 8.64], "O38": [6.01, 3.83, 0.15], "O48": [4.43, 4.7, 8.84], "O50": [8.14, 5.63, 8.16], "O53": [7.54, 10.21, 11.11], "Sr82": [6.3, 8.07, 10.58], "Ti85": [4.27, 4.3, 10.74], "Ti94": [6.39, 10.17, 1.33], "Ti96": [8.03, 4.0, 7.58], "Na106": [6.35, 5.54, 9.46]}}, {"charge": "0", "unpaired_electrons": 1, "carriers": "on or beside the defect", "lowest_of_the_charges_tried_at_fermi_levels": "above 3.86 eV", "formation_energy_in_r2scan_ev": 0.88, "bonds_of_the_added_Na": "O at 2.20, O at 2.20, O at 2.31, O at 2.64, O at 2.71, O at 2.72 Å", "atoms_with_most_spin": [{"atom": "Ti96", "spin": 0.87, "from_the_added_atom_angstrom": 2.9, "bonds": "O at 1.78, O at 1.97, O at 2.02, O at 2.11, O at 2.23 Å"}], "unpaired_electrons_tried_in_either_method": [1], "starts": {"HSE06": 2, "r²SCAN": 13}, "largest_force_ev_per_angstrom": 0.018, "relaxed_positions_of_atoms_that_moved_over_0.15_angstrom": {"O1": [6.24, 8.39, 1.51], "O4": [8.08, 3.25, 9.62], "O8": [2.64, 3.81, 11.36], "O12": [4.93, 10.31, 11.45], "O14": [7.87, 6.06, 11.12], "O16": [10.18, 4.57, 10.93], "O18": [6.3, 3.05, 7.4], "O22": [7.72, 4.88, 5.63], "O33": [8.19, 8.56, 9.0], "O34": [5.14, 7.63, 8.62], "O38": [5.96, 3.85, 0.17], "O48": [4.42, 4.71, 8.83], "O50": [8.15, 5.73, 8.16], "O51": [9.7, 3.07, 7.12], "O53": [7.52, 10.21, 11.09], "Sr64": [9.87, 6.8, 9.54], "Sr82": [6.34, 7.99, 10.55], "Ti85": [4.24, 4.31, 10.73], "Ti87": [8.44, 4.32, 11.09], "Ti94": [6.35, 10.16, 1.28], "Ti96": [8.05, 4.06, 7.54], "Na106": [6.41, 5.39, 9.46]}}]}